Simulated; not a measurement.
{"material": "Ag(111) on Pt₂Si(112) (ThH₂ structure)", "family": "metal films on silicides and a germanide", "design": {"metal": "Ag(111)", "substrate": "Pt2Si(112)"}, "interface": "Ag(111) on Pt₂Si(112) (ThH₂ structure)", "metal_structure": "fcc", "model": "A clean film on a clean face, at 0 K. It is strained to a common cell with at least six of its atoms to a layer, and never to a smaller one or a multiple of that, even where the two lattices match, so it usually meets the face at many different sites. The work of adhesion is the work to part them, or twice the metal's surface energy if that is less. The contact angle follows from it by the Young–Dupré equation.", "method": "r²SCAN+rVV10 with PAW at 450 eV, in the DFT code. The learned potential PET-MAD searched for the face's reconstruction and the film's placing, and DFT relaxed the lowest that it found, with the ceramic's lower half held and the film's outer layers rigid. There is no dipole correction. Each material's crystal and surface energy, and an insulator's band edges, were calculated once beforehand, and aren't among this design's timed runs.", "check_against_measurements": {"summary": "No measurement of wetting was found for these crystals, so the values are unchecked. On insulating oxides and halides, the same method's changes were 0.73 J/m² off, against 0.84 for predicting none.", "properties": {}}, "work_of_adhesion_J_per_m2": 2.36, "work_to_part_J_per_m2": 2.36, "work_to_part_before_sides_relax_J_per_m2": 2.49, "work_to_part_by_PET_MAD_J_per_m2": 1.89, "given_back_as_sides_relax_J_per_m2": {"film": 0.09, "ceramic": 0.04}, "contact_angle_degrees": 25, "metal_surface_energy_J_per_m2": 1.24, "ceramic_surface_energy_mean_of_both_faces_J_per_m2": 1.81, "first_layer_above_highest_ceramic_atom_angstrom": 2.35, "first_layer_to_nearest_ceramic_atom": {"Ag–Si": {"least_angstrom": 2.56, "mean_angstrom": 3.1, "film_atoms": 16, "film_atoms_near_the_least": 7, "near_means_within_angstrom": 0.35}, "Ag–Pt": {"least_angstrom": 2.66, "mean_angstrom": 2.83, "film_atoms": 16, "film_atoms_near_the_least": 15, "near_means_within_angstrom": 0.35}}, "in_the_top_angstrom_of_a_cell_of_the_bare_face": "1 Si and 2 Pt", "area_angstrom2": 113.2, "film_principal_strains": [0.0185, -0.0346], "angle_as_laid_between_film_shortest_in_plane_bond_and_face_shortest_repeat_degrees": 28.7, "k_mesh": [5, 2, 1], "crystals": ["Pt₂Si is indexed in I4/mmm, with a = 3.935 Å, c = 5.933 Å, as DFT relaxed it. It started from the Crystallography Open Database's entry 1539010, which PET-MAD relaxed first."], "structure_relaxed_by_PET_MAD": {"cell_angstrom": [[-5.564, 0.0, 0.0], [0.0, -20.335, 0.0], [0.0, 0.0, 28.746]], "elements": ["Si", "Si", "Si", "Si", "Si", "Pt", "Pt", "Pt", "Pt", "Pt", "Pt", "Pt", "Pt", "Pt", "Pt", "Si", "Si", "Si", "Si", "Si", "Pt", "Pt", "Pt", "Pt", "Pt", "Pt", "Pt", "Pt", "Pt", "Pt", "Si", "Si", "Si", "Si", "Si", "Pt", "Pt", "Pt", "Pt", "Pt", "Pt", "Pt", "Pt", "Pt", "Pt", "Pt", "Pt", "Pt", "Pt", "Pt", "Pt", "Pt", "Pt", "Pt", "Pt", "Si", "Si", "Si", "Si", "Si", "Pt", "Pt", "Pt", "Pt", "Pt", "Pt", "Pt", "Pt", "Pt", "Pt", "Si", "Si", "Si", "Si", "Si", "Ag", "Ag", "Ag", "Ag", "Ag", "Ag", "Ag", "Ag", "Ag", "Ag", "Ag", "Ag", "Ag", "Ag", "Ag", "Ag", "Ag", "Ag", "Ag", "Ag", "Ag", "Ag", "Ag", "Ag", "Ag", "Ag", "Ag", "Ag", "Ag", "Ag", "Ag", "Ag", "Ag", "Ag", "Ag", "Ag", "Ag", "Ag", "Ag", "Ag", "Ag", "Ag", "Ag", "Ag", "Ag", "Ag", "Ag", "Ag", "Ag", "Ag", "Ag", "Ag", "Ag", "Ag", "Ag", "Ag", "Ag", "Ag", "Ag", "Ag", "Ag", "Ag", "Ag", "Ag"], "positions_angstrom": [[-2.785, -13.846, 5.5], [-2.785, -9.779, 5.5], [-2.785, -5.712, 5.5], [-2.785, -1.645, 5.5], [-2.785, -17.913, 5.5], [-4.129, -15.879, 5.642], [-4.129, -11.812, 5.642], [-4.129, -7.745, 5.642], [-4.129, -3.678, 5.642], [-4.129, -19.946, 5.642], [-1.443, -15.879, 5.645], [-1.443, -11.812, 5.645], [-1.443, -7.745, 5.645], [-1.443, -3.678, 5.645], [-1.443, -19.946, 5.645], [-0.001, -15.878, 7.542], [-0.001, -11.811, 7.542], [-0.001, -7.744, 7.542], [-0.001, -3.677, 7.542], [-0.001, -19.945, 7.542], [-1.387, -13.844, 7.583], [-1.387, -9.778, 7.583], [-1.387, -5.711, 7.583], [-1.387, -1.644, 7.583], [-1.387, -17.912, 7.583], [-4.179, -13.844, 7.583], [-4.179, -9.777, 7.583], [-4.179, -5.71, 7.583], [-4.179, -1.644, 7.583], [-4.179, -17.911, 7.583], [-2.782, -13.844, 9.574], [-2.782, -9.777, 9.574], [-2.782, -5.71, 9.574], [-2.782, -1.643, 9.574], [-2.782, -17.911, 9.574], [-4.173, -15.877, 9.574], [-4.173, -11.81, 9.574], [-4.173, -7.743, 9.574], [-4.173, -3.676, 9.574], [-4.173, -19.944, 9.574], [-1.391, -15.877, 9.574], [-1.391, -11.81, 9.574], [-1.391, -7.743, 9.574], [-1.391, -3.676, 9.574], [-1.391, -19.944, 9.574], [-1.407, -13.843, 11.594], [-1.392, -9.783, 11.597], [-1.354, -5.713, 11.535], [-1.381, -1.64, 11.582], [-1.407, -17.911, 11.612], [-4.2, -13.845, 11.584], [-4.177, -9.785, 11.602], [-4.16, -5.714, 11.55], [-4.173, -1.638, 11.588], [-4.191, -17.911, 11.606], [-0.021, -15.88, 11.691], [-0.014, -11.811, 11.684], [0.021, -7.756, 11.649], [0.025, -3.67, 11.641], [-0.006, -19.937, 11.684], [-4.204, -15.869, 13.682], [-4.193, -11.788, 13.664], [-4.135, -7.688, 13.623], [-4.119, -3.723, 13.608], [-4.175, -19.992, 13.662], [-1.452, -15.867, 13.674], [-1.44, -11.798, 13.658], [-1.385, -7.728, 13.594], [-1.362, -3.696, 13.596], [-1.428, -19.977, 13.648], [-2.823, -13.837, 13.611], [-2.792, -9.74, 13.653], [-2.727, -5.703, 13.546], [-2.772, -1.695, 13.62], [-2.817, -17.915, 13.656], [-1.634, -3.358, 16.253], [-0.156, -21.153, 15.915], [-1.603, -8.427, 16.204], [-0.2, -5.799, 15.341], [-4.443, -3.356, 16.248], [-2.944, -21.132, 16.094], [-1.507, -13.537, 15.967], [-0.136, -10.981, 16.033], [-4.426, -8.426, 16.203], [-3.018, -5.896, 16.105], [-1.526, -18.562, 16.057], [-0.108, -16.061, 16.123], [-4.31, -13.544, 15.928], [-2.923, -10.95, 16.105], [-4.328, -18.558, 16.039], [-2.891, -16.064, 16.193], [-2.981, -4.258, 18.55], [-1.544, -22.01, 18.489], [-2.97, -9.346, 18.52], [-1.565, -6.768, 18.474], [-0.197, -4.278, 18.529], [-4.336, -22.01, 18.489], [-2.936, -14.395, 18.472], [-1.549, -11.89, 18.461], [-0.189, -9.361, 18.518], [-4.366, -6.777, 18.492], [-2.934, -19.483, 18.486], [-1.526, -16.962, 18.507], [-0.151, -14.4, 18.448], [-4.334, -11.891, 18.454], [-0.15, -19.498, 18.44], [-4.319, -16.963, 18.5], [-4.337, -5.155, 20.894], [-2.946, -2.614, 20.894], [-4.337, -10.239, 20.894], [-2.946, -7.697, 20.894], [-1.554, -5.155, 20.894], [-0.163, -2.614, 20.894], [-4.337, -15.323, 20.894], [-2.946, -12.781, 20.894], [-1.554, -10.239, 20.894], [-0.163, -7.697, 20.894], [-4.337, -20.407, 20.894], [-2.946, -17.865, 20.894], [-1.554, -15.323, 20.894], [-0.163, -12.781, 20.894], [-1.554, -20.407, 20.894], [-0.163, -17.865, 20.894], [-1.554, -3.461, 23.246], [-0.163, -21.254, 23.246], [-1.554, -8.544, 23.246], [-0.163, -6.003, 23.246], [-4.337, -3.461, 23.246], [-2.946, -21.254, 23.246], [-1.554, -13.628, 23.246], [-0.163, -11.086, 23.246], [-4.337, -8.544, 23.246], [-2.946, -6.003, 23.246], [-1.554, -18.712, 23.246], [-0.163, -16.17, 23.246], [-4.337, -13.628, 23.246], [-2.946, -11.086, 23.246], [-4.337, -18.712, 23.246], [-2.946, -16.17, 23.246]]}, "structure_relaxed_by_DFT": {"cell_angstrom": [[-5.564, 0.0, 0.0], [0.0, -20.335, 0.0], [0.0, 0.0, 28.746]], "elements": ["Si", "Si", "Si", "Si", "Si", "Pt", "Pt", "Pt", "Pt", "Pt", "Pt", "Pt", "Pt", "Pt", "Pt", "Si", "Si", "Si", "Si", "Si", "Pt", "Pt", "Pt", "Pt", "Pt", "Pt", "Pt", "Pt", "Pt", "Pt", "Si", "Si", "Si", "Si", "Si", "Pt", "Pt", "Pt", "Pt", "Pt", "Pt", "Pt", "Pt", "Pt", "Pt", "Pt", "Pt", "Pt", "Pt", "Pt", "Pt", "Pt", "Pt", "Pt", "Pt", "Si", "Si", "Si", "Si", "Si", "Pt", "Pt", "Pt", "Pt", "Pt", "Pt", "Pt", "Pt", "Pt", "Pt", "Si", "Si", "Si", "Si", "Si", "Ag", "Ag", "Ag", "Ag", "Ag", "Ag", "Ag", "Ag", "Ag", "Ag", "Ag", "Ag", "Ag", "Ag", "Ag", "Ag", "Ag", "Ag", "Ag", "Ag", "Ag", "Ag", "Ag", "Ag", "Ag", "Ag", "Ag", "Ag", "Ag", "Ag", "Ag", "Ag", "Ag", "Ag", "Ag", "Ag", "Ag", "Ag", "Ag", "Ag", "Ag", "Ag", "Ag", "Ag", "Ag", "Ag", "Ag", "Ag", "Ag", "Ag", "Ag", "Ag", "Ag", "Ag", "Ag", "Ag", "Ag", "Ag", "Ag", "Ag", "Ag", "Ag", "Ag", "Ag"], "positions_angstrom": [[-2.785, -13.846, 5.5], [-2.785, -9.779, 5.5], [-2.785, -5.712, 5.5], [-2.785, -1.645, 5.5], [-2.785, -17.913, 5.5], [-4.129, -15.879, 5.642], [-4.129, -11.812, 5.642], [-4.129, -7.745, 5.642], [-4.129, -3.678, 5.642], [-4.129, -19.946, 5.642], [-1.443, -15.879, 5.645], [-1.443, -11.812, 5.645], [-1.443, -7.745, 5.645], [-1.443, -3.678, 5.645], [-1.443, -19.946, 5.645], [-0.001, -15.878, 7.542], [-0.001, -11.811, 7.542], [-0.001, -7.744, 7.542], [-0.001, -3.677, 7.542], [-0.001, -19.945, 7.542], [-1.387, -13.844, 7.583], [-1.387, -9.778, 7.583], [-1.387, -5.711, 7.583], [-1.387, -1.644, 7.583], [-1.387, -17.912, 7.583], [-4.179, -13.844, 7.583], [-4.179, -9.777, 7.583], [-4.179, -5.71, 7.583], [-4.179, -1.644, 7.583], [-4.179, -17.911, 7.583], [-2.782, -13.844, 9.574], [-2.782, -9.777, 9.574], [-2.782, -5.71, 9.574], [-2.782, -1.643, 9.574], [-2.782, -17.911, 9.574], [-4.173, -15.877, 9.574], [-4.173, -11.81, 9.574], [-4.173, -7.743, 9.574], [-4.173, -3.676, 9.574], [-4.173, -19.944, 9.574], [-1.391, -15.877, 9.574], [-1.391, -11.81, 9.574], [-1.391, -7.743, 9.574], [-1.391, -3.676, 9.574], [-1.391, -19.944, 9.574], [-1.405, -13.847, 11.58], [-1.394, -9.786, 11.585], [-1.36, -5.717, 11.52], [-1.383, -1.645, 11.57], [-1.408, -17.916, 11.597], [-4.198, -13.848, 11.571], [-4.175, -9.787, 11.589], [-4.169, -5.718, 11.53], [-4.174, -1.641, 11.574], [-4.191, -17.914, 11.592], [-0.022, -15.885, 11.644], [-0.016, -11.814, 11.641], [0.016, -7.763, 11.612], [0.018, -3.672, 11.603], [-0.01, -19.941, 11.647], [-4.202, -15.872, 13.624], [-4.188, -11.807, 13.606], [-4.132, -7.701, 13.564], [-4.124, -3.729, 13.548], [-4.172, -19.988, 13.608], [-1.458, -15.874, 13.614], [-1.448, -11.809, 13.6], [-1.386, -7.718, 13.549], [-1.368, -3.717, 13.548], [-1.437, -19.985, 13.598], [-2.823, -13.849, 13.591], [-2.789, -9.746, 13.628], [-2.742, -5.71, 13.513], [-2.774, -1.707, 13.591], [-2.818, -17.919, 13.635], [-1.59, -3.328, 16.184], [-0.137, -21.123, 15.854], [-1.584, -8.409, 16.141], [-0.164, -5.793, 15.295], [-4.4, -3.326, 16.167], [-2.925, -21.102, 16.026], [-1.49, -13.518, 15.894], [-0.127, -10.95, 15.944], [-4.406, -8.398, 16.138], [-2.978, -5.876, 16.06], [-1.502, -18.537, 15.976], [-0.101, -16.04, 16.05], [-4.302, -13.527, 15.865], [-2.915, -10.947, 16.036], [-4.308, -18.535, 15.964], [-2.883, -16.036, 16.125], [-2.964, -4.254, 18.445], [-1.542, -22.002, 18.394], [-2.962, -9.345, 18.42], [-1.558, -6.768, 18.384], [-0.18, -4.281, 18.41], [-4.334, -22.004, 18.387], [-2.934, -14.383, 18.374], [-1.545, -11.888, 18.354], [-0.178, -9.364, 18.41], [-4.357, -6.77, 18.392], [-2.93, -19.473, 18.379], [-1.525, -16.965, 18.401], [-0.15, -14.396, 18.35], [-4.335, -11.892, 18.342], [-0.146, -19.496, 18.328], [-4.318, -16.964, 18.394], [-4.339, -5.156, 20.747], [-2.948, -2.614, 20.747], [-4.339, -10.24, 20.747], [-2.948, -7.698, 20.747], [-1.557, -5.156, 20.747], [-0.166, -2.614, 20.747], [-4.339, -15.323, 20.747], [-2.948, -12.782, 20.747], [-1.557, -10.24, 20.747], [-0.166, -7.698, 20.747], [-4.339, -20.407, 20.747], [-2.948, -17.865, 20.747], [-1.557, -15.323, 20.747], [-0.166, -12.782, 20.747], [-1.557, -20.407, 20.747], [-0.166, -17.865, 20.747], [-1.557, -3.461, 23.1], [-0.166, -21.254, 23.1], [-1.557, -8.545, 23.1], [-0.166, -6.003, 23.1], [-4.339, -3.461, 23.1], [-2.948, -21.254, 23.1], [-1.557, -13.629, 23.1], [-0.166, -11.087, 23.1], [-4.339, -8.545, 23.1], [-2.948, -6.003, 23.1], [-1.557, -18.712, 23.1], [-0.166, -16.171, 23.1], [-4.339, -13.629, 23.1], [-2.948, -11.087, 23.1], [-4.339, -18.712, 23.1], [-2.948, -16.171, 23.1]]}, "run_times": ["search of a film's placings with PET-MAD (139 atoms): 89 s on 16 vCPUs (AMD EPYC).", "r²SCAN+rVV10 relaxation of a slab, 5 runs (64 to 139 atoms): 68 to 692 s each on 16 vCPUs (AMD EPYC, Intel Xeon)."]}